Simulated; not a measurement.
{"formula": "TiP2", "space_group": "P4/nmm", "property": "relaxed structure and formation energy", "method": {"name": "r²SCAN", "program": "dft", "known_error": "On compounds other than oxides and halides in our tests, it missed measured formation enthalpies by 0.06 eV per atom and volumes by 1.6% on average. Its competing phases and elements may have used any of our builds. Put on one zero, their energies agreed within 0.13 meV per atom in nine of ten, but about one magnetic run in fifty ended in another state."}, "notes": ["A learned potential took the relaxation's first steps, and DFT finished it. No distortion of lower symmetry was looked for, except any that an order of spins or orbitals brings, so the crystal may be unstable against one.", "The hull is built from a list of measured and predicted phases of these elements, in the same method. Most of those were relaxed by a learned potential and then loosely by DFT, which in a few left the potential's cell as it was.", "In our tests the cohesive energies of 22 transition metals missed by 0.4 eV per atom on average, and a compound carries its elements' errors in proportion.", "The states at the Fermi level are averaged over about 0.1 eV.", "A label such as P1 counts that element's sites, in the structure's order.", "The formation energy is relative to ω-Ti (lower in r²SCAN than its usual form) and black P (measured enthalpies usually start from red P or else from white P, which lies higher)."], "values": {"formation_energy_eV_per_atom": -0.838, "energy_above_hull_meV_per_atom": 46, "cohesive_energy_eV_per_atom": 4.66, "band_gap_eV": 0.0, "states_at_fermi_level_per_eV_per_atom": 0.4, "unenhanced_sommerfeld_coefficient_mJ_per_K2_per_mol_of_atoms": 0.95, "density_g_per_cm3": 4.26, "volume_Å3_per_atom": 14.28, "magnetic_order": "none", "dimensions_of_bonding": 3, "is_polar": false, "nearest_neighbours_Å": {"P–P": 2.39, "Ti–P": 2.57}, "neighbours": {"Ti": "9 P (1 at 2.57, 4 at 2.59 and 4 at 2.60 Å)", "P1": "4 P at 2.39 Å and 4 Ti at 2.59 Å", "P2": "5 Ti (1 at 2.57 and 4 at 2.60 Å) and 4 P at 2.85 Å"}, "shortest_distances_of_other_pairs_Å": {"Ti–Ti": 3.38}, "lowest_mixture_of_other_formulas": [{"formula": "TiP", "space_group": "P6_3/mmc", "share_of_atoms": 0.667, "formation_energy_eV_per_atom": -1.314, "structure_is_from": "the Materials Project"}, {"formula": "P", "space_group": "P2/c", "share_of_atoms": 0.333, "formation_energy_eV_per_atom": -0.02, "lies_below_the_elements_reference": true}], "energy_above_that_mixture_meV_per_atom": 45}, "measured": ["Measured on TiP2 (phase not stated): density 4.272 g/cm³ (X-ray)."], "structure": {"origin_choice": 2, "cell": {"a": 3.379, "c": 7.501}, "sites": [["Ti", "2c", 0.25, 0.25, 0.2614], ["P", "2a", 0.75, 0.25, 0], ["P", "2c", 0.25, 0.25, 0.6033]], "relaxed_in": "r²SCAN", "before_relaxation": {"source": "a calculated one from the Alexandria database", "space_group": "P4/nmm", "origin_choice": 2, "cell": {"a": 3.377, "c": 7.527}, "sites": [["Ti", "2c", 0.25, 0.25, 0.2612], ["P", "2a", 0.75, 0.25, 0], ["P", "2c", 0.25, 0.25, 0.602]]}}, "notes_on_the_results": {"notes": ["Through its 9 P, Ti shares faces with 4 Ti, edges with 8 Ti, and corners with 4 Ti.", "The crystal lies 46 meV per atom above another structure of this formula, one from the Materials Project in space group Pnma. That structure has a formation energy of −0.884 eV per atom and 14.2 Å³ per atom, and is listed with 12 atoms in its primitive cell. On its own mesh of k-points, that structure's gap is zero in r²SCAN. The Materials Project or the COD lists a sample in that space group.", "No lower state came from starting with parallel spins."]}, "run_times": {"relaxation_and_ground_state": ["The learned potential PET-MAD, first guess at the structure, which DFT may not use (6 atoms): 9 s on 4 vCPUs (AMD EPYC).", "r²SCAN single point, 5 runs (6 atoms): from 4 s (100 k-points, spin-polarised) to 7 s (384 k-points, spin-polarised, light settings) on 4 vCPUs (Intel Xeon), summing to 29 s.", "r²SCAN relaxation (6 atoms, 432 k-points, 5 steps): 7 s on 4 vCPUs (Intel Xeon).", "r²SCAN single point with band energies (6 atoms, 512 k-points, bands at 228 k-points): 8 s on 4 vCPUs (Intel Xeon).", "Together these used 3.5 vCPU-minutes."]}}